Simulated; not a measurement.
{"formula": "Ba2GeP2", "space_group": "P2_1/c", "property": "refractive index and optical absorption", "method": {"name": "r²SCAN+rVV10 by independent particles, moved to HSE06's gap, without excitons, local fields, phonons or spin–orbit coupling", "program": "dft", "known_error": "In our tests on 54 crystals with direct gaps over 1.2 eV, it missed the refractive index measured below the gap by 3% on average, while Abbe numbers were about a quarter too high, and absorption near the edge was often only half the measured."}, "notes": ["Coordinates of k are in the reciprocal axes of the conventional cell."], "caution": "The crystal's structure or ground state is in some doubt; see the notes after the results.", "structure": {"cell": {"a": 8.56, "b": 9.533, "c": 7.495, "beta": 105.97}, "sites": [["Ba", "4e", 0.0075, 0.1428, 0.261], ["Ba", "4e", 0.4805, 0.6628, 0.0994], ["Ge", "4e", 0.357, 0.0296, 0.9738], ["P", "4e", 0.2368, 0.5989, 0.6581], ["P", "4e", 0.2447, 0.096, 0.6727]], "relaxed_in": "r²SCAN+rVV10", "starting_structure": "a calculated one from the Materials Project"}, "values": {"refractive_index_at_long_wavelengths": 3.15, "electronic_permittivity": 9.93, "refractive_index_at_589_nm": 3.48, "refractive_index_at_589_nm_by_polarisation": {"nearly perpendicular to the bc plane": 2.6, "along b": 3.39, "at 4° from c": 4.26}, "birefringence_at_long_wavelengths": 0.348, "birefringence_at_589_nm": 1.667, "abbe_number": null, "onset_of_direct_absorption_at_1_per_μm_eV": 1.22, "onset_above_band_gap_eV": 0.28, "onset_of_direct_absorption_at_10_per_μm_eV": 1.63, "direct_absorption_at_589_nm_per_μm": 15, "efficiency_of_an_ideal_solar_cell_0.5_μm_thick_by_direct_absorption_percent": 23.3}, "ground_state": {"method": "r²SCAN+rVV10", "program": "dft", "energy_above_hull_meV_per_atom": 0, "magnetic_order": "none"}, "notes_on_the_results": {"notes": ["Every transition is moved up by 0.30 eV, which makes the least direct gap 1.18 eV, as in HSE06. The band gap in HSE06 is 0.94 eV, and without phonons nothing is absorbed between the two.", "The transition across r²SCAN+rVV10's least direct gap, at a point near k = (0.13, 0, −0.29), is weak: its Kane energy 2|p|²/m is 0.34 eV, as a mean over polarisations. The first transition at that point whose mean Kane energy is 1 eV or more lies 0.88 eV higher.", "Some polarisation reaches 1 per μm at 1.18 eV, and at 1.46 eV all of them do, a spread of 0.27 eV.", "Up to 8 eV, the mean ε₂, smoothed, has peaks of 9.2 at 3.7 eV and 9.9 at 5.0 eV.", "Light of 589 nm lies above the direct gap, so the index there is the real part of a complex one, which we haven't tested and which can change fast with the wavelength. The mean index doesn't rise from 656 nm to 486, where it is 3.70 and 3.38, so it has no Abbe number.", "Sunlight (AM1.5G) offers 51.5 mA/cm² above the band gap of 0.94 eV, of which a film 500 nm thick on a mirror, with no reflection at its front, absorbs 39.2. With only the radiative loss of a perfect absorber with that gap, a film's efficiency would be 23.3%.", "The onsets share the error of HSE06's gap. In our tests on 27 semiconductors to which it gave under 1 eV, HSE06 missed the measured gap by 0.2 eV on average.", "The remaining notes are on the crystal's structure and ground state.", "At its size, the gap in r²SCAN+rVV10 is typically 20 to 40% too narrow, by our tests, and can be under half the real one."]}, "run_times": {"this_property": ["HSE06 single point with band energies (20 atoms, 36 k-points, bands at 2 k-points): 2.3 min on 32 vCPUs (AMD EPYC).", "r²SCAN+rVV10 single point with independent-particle optics, 2 runs (20 atoms, 60 k-points): 27 s (1 k-point for the optics, 72 empty bands) and 8.3 min (144 empty bands) on 16 vCPUs (AMD EPYC).", "Together these used 3.6 vCPU-hours."]}}